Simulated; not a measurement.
{"formula": "La4Sn5Si2", "space_group": "P2/m", "property": "optical response and colour of a metal", "method": {"name": "r²SCAN", "program": "dft", "known_error": "In our tests on 21 metals, its reflectance near 633 nm missed the measured one by 4 percentage points in the median, but by 19 to 28 in copper, TiN and AuAl₂, and in an earlier test by 38 in VN."}, "notes": ["The spectrum is that of independent particles, without local fields or spin–orbit coupling. The free electrons' damping isn't calculated, but taken as 0.1 eV. The transitions between bands are smeared by 0.1 eV, and their lifetimes, which would smooth peaks and dips, are left out.", "A reflectance is a flat surface's at normal incidence, and the colour is that of its mirror reflection in daylight. They and ε are means over polarisations. The film is free-standing and has that mean ε, and the sunlight is AM1.5G. The sphere is far smaller than the wavelength, and a value for a range is a mean over photon energy.", "r²SCAN misplaces the f levels of La, so the transitions from or to them are unreliable.", "The lowest plasmon is taken as the first energy at which ε₁ rises through zero with an ε₂ under 2, or under 5 if that zero is sharp. The strongest peak of energy loss can lie far higher. Over 8 eV ε₁ often grazes zero, so the plasmon can be many eV wide, and another zero could have counted. Its energy hasn't been tested against measurement."], "structure": {"cell": {"a": 7.585, "b": 4.57, "c": 8.931, "beta": 93.38}, "sites": [["La", "2m", 0.2638, 0, 0.6023], ["La", "2m", 0.2799, 0, 0.1395], ["Sn", "1b", 0, 0.5, 0], ["Sn", "2n", 0.0611, 0.5, 0.344], ["Sn", "2n", 0.3695, 0.5, 0.868], ["Si", "2n", 0.4185, 0.5, 0.382]], "relaxed_in": "r²SCAN", "starting_structure": "a calculated one from the Alexandria database"}, "values": {"unscreened_plasma_energy_of_free_electrons_eV": 3.08, "least_unscreened_plasma_energy_over_polarisations_eV": 2.28, "polarisation_of_plasmon_and_onset": "in the direction in which the crystal conducts best", "lowest_plasmon_eV": 13.01, "interband_onset_eV": null, "reflectance_percent": {"450 nm": 52, "550 nm": 52, "633 nm": 54, "650 nm": 55}, "permittivity_at_633_nm": {"ε1": -2.5, "ε2": 18}, "interband_ε2": {"0.5 eV": 87, "0.75 eV": 53, "1 eV": 40, "1.25 eV": 30, "1.5 eV": 24, "2 eV": 18, "3 eV": 12, "5 eV": 8.2}, "plasmonic_quality_−ε1/ε2_at_633_nm": 0.14, "colour_CIELAB": {"L*": 77, "a*": 1, "b*": 1, "C*": 2}, "sunlight_absorbed_by_an_opaque_piece_percent": 41, "daylight_through_a_10_nm_film_percent": 26, "width_of_hyperbolic_range_eV": 0.0, "absorption_of_a_small_sphere_in_water_um2_per_um3": {"400 to 700 nm": 16, "700 to 1350 nm": 5.4}, "mean_interband_ε2_from_800_to_2500_nm": 43}, "ground_state": {"method": "r²SCAN", "program": "dft", "energy_above_hull_meV_per_atom": 27, "magnetic_order": "none"}, "notes_on_the_results": {"notes": ["The free electrons' plasma energy is 3.08 eV (4.1 at 20° from c, 2.6 at 23° from a and 2.3 along b). The plasmon is given for light polarised in the direction in which the crystal conducts best. With the transitions between bands, the lowest plasmon lies at 13.01 eV, where that polarisation's ε₁ rises through zero and ε₂, with the free electrons' part, is 0.24.", "For light polarised in the direction in which the crystal conducts best, the ε₂ of the transitions between bands is already over 1 at 0.3 eV, the lowest energy that is looked at, so no onset is given. A clear window, in which it stays under 1 just above the plasmon, is looked for only where the plasmon lies under 5 eV.", "At 633 nm, by axis, ε is −7.1 + 22i at 28° from c, −0.41 + 21i at 32° from a and −0.03 + 12i along b. Depending on the polarisation, the reflectance runs from 45 to 62%, a contrast of 17 points.", "The absorption of a small sphere of it in water has no strong, clear peak between 0.5 and 5 eV, but rises to 63 μm² per μm³ by 5 eV. The sphere's plasmon needs ε₁ near −3.5 and a small ε₂.", "From 1.97 eV to 3.83 eV, ε₁ is negative for one polarisation and positive for another, and that is the widest of several such stretches. But to count as hyperbolic it has to be larger in size than ε₂ in both, and no such range is 0.05 eV wide. Within that stretch it comes nearest at 2.55 eV, where ε is −6.4 + 15i at 36° from c and 4.3 + 9.8i along b."]}, "run_times": {"this_property": ["r²SCAN single point with independent-particle optics (11 atoms, 200 k-points, 100-point k-mesh for the optics, 195 bands, k·p interpolation between the k-points): 48 s on 16 vCPUs (AMD EPYC)."]}}